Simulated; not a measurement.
{"series": "Fluorite oxides with 4 Al on cation sites and 2 anion vacancies, in a cell of 32 formula units, as a (111) film at 0% strain", "what_changes": "the host", "about": "These values are gathered from the members' own records, and the series may have further members that aren't given here. A pair of members is compared in the methods that have both. The methods disagree on it if two put it in opposite orders, each by more than any stated margin, and it's otherwise too close to tell if one is within that margin. Signs are counted likewise. A percentage is null where the mean size is within the margin. Agreement between methods doesn't show that they're right.", "quantities": [{"quantity": "the monoclinic (P2₁/c) phase's energy over that of the polar phase in the film's named orientation, in meV per formula unit"}, {"quantity": "the tetragonal (P4₂/nmc) phase's energy over that of the polar phase in the film's named orientation, in meV per formula unit"}, {"quantity": "the best-oriented polar phase's energy over that of the polar phase in the film's named orientation, in meV per formula unit"}, {"quantity": "the polar phase's gap, in eV", "methods_and_checks": ["DFT, from structures that the learned potential PET-MAD proposed. Each semilocal functional has its own relaxations, and any other method is a single point on those of r²SCAN+rVV10. A film is a bulk cell, strained from its own composition's stress-free polar phase. The gap counts a defect's level. The nearest checks against measurements follow. The HSE06 gap, against a film of Hf0.5Zr0.5O2: 6% too high on 1 value (mark 10%). This met our marks."], "members": [{"member": "Hf0.5Zr0.5O2", "note": "The polar phase isn't kept in r²SCAN and LDA. Its own record lists a doubt. The cell that is listed as the polar phase is strongly distorted, and lies 25% of the way to the tetragonal phase. Of two searches for the stress-free polar phase, before any neutral vacancy was added, the less distorted cell was kept, which lay 25% of the way to another phase or variant. The other, at 27%, was 28 meV per formula unit lower in r²SCAN+rVV10.", "r²SCAN+rVV10": 3.83, "PBEsol": 3.39, "HSE06": 4.94}, {"member": "HfO2", "note": "Its own record lists a doubt. Of two searches for the stress-free polar phase, before any neutral vacancy was added, the less distorted cell was kept, which lay 17% of the way to another phase or variant. The other, at 26%, was 27 meV per formula unit lower in r²SCAN+rVV10.", "r²SCAN+rVV10": 4.35, "r²SCAN": 4.43, "PBEsol": 3.87, "LDA": 3.81, "HSE06": 5.51}, {"member": "ZrO2", "note": "Its own record lists a doubt. The cell that is listed as the polar phase is strongly distorted, and lies 32% of the way to the tetragonal phase.", "r²SCAN+rVV10": 4.22, "r²SCAN": 4.26, "PBEsol": 3.74, "LDA": 3.75, "HSE06": 5.35}], "agreement": {"margin": 0.03, "all methods": {"on_each_member's_sign": {"agree": 3, "disagree": 0}, "on_each_pair's_order": {"agree": 3, "disagree": 0}}, "PBEsol against r²SCAN+rVV10": {"on_each_member's_sign": {"agree": 3, "disagree": 0}, "on_each_pair's_order": {"agree": 3, "disagree": 0}, "mean_difference": -0.467, "mean_absolute_difference_as_percent_of_the_mean_size": 11.3, "mean_absolute_difference_in_changes_between_members_as_percent_of_their_mean_size": 7.7}, "HSE06 against r²SCAN+rVV10": {"on_each_member's_sign": {"agree": 3, "disagree": 0}, "on_each_pair's_order": {"agree": 3, "disagree": 0}, "mean_difference": 1.13, "mean_absolute_difference_as_percent_of_the_mean_size": 27.4, "mean_absolute_difference_in_changes_between_members_as_percent_of_their_mean_size": 9.6}, "r²SCAN against r²SCAN+rVV10": {"on_each_member's_sign": {"agree": 2, "disagree": 0}, "on_each_pair's_order": {"agree": 1, "disagree": 0}, "mean_difference": 0.06, "mean_absolute_difference_as_percent_of_the_mean_size": 1.4, "mean_absolute_difference_in_changes_between_members_as_percent_of_their_mean_size": 30.8}, "LDA against r²SCAN+rVV10": {"on_each_member's_sign": {"agree": 2, "disagree": 0}, "on_each_pair's_order": {"agree": 1, "disagree": 0}, "mean_difference": -0.505, "mean_absolute_difference_as_percent_of_the_mean_size": 11.8, "mean_absolute_difference_in_changes_between_members_as_percent_of_their_mean_size": 53.8}}}]}